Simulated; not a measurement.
{"formula": "Fe2As3", "space_group": "R-3c", "property": "magnetic ground state among collinear orders", "method": {"name": "r²SCAN", "program": "dft", "known_error": "On metals of V to Ni other than oxides and halides in our tests, it told rightly whether a magnet has a net moment or is an antiferromagnet in 82 of 96, made strong magnets' net moments 14% too large on average, and gave moments to 13 of 22 that have no magnetic order. Its competing phases and elements may have used any of our builds. Put on one zero, their energies agreed within 0.13 meV per atom in nine of ten, but about one magnetic run in fifty ended in another state."}, "notes": ["The moments are spins alone, and a site's is that within a sphere whose radius is about 0.4 of its atom's shortest bond.", "r²SCAN puts the magnetic metals Cr, Fe and Co too low in energy beside many of their compounds, so one that has been made can seem unstable, most of all where that element is among its competing phases.", "Plain r²SCAN's moments in the antiferromagnetic metals that we tested were about right where the measured ones are large, but 1 to 2 μB too high where those are about 2 μB or less. Plain r²SCAN also gives moments, small or large, to many metals that have no magnetic order."], "caution": "Some of these results are doubtful; see the notes after them.", "structure": {"cell": {"a": 5.979, "c": 15.41}, "sites": [["Fe", "12c", 0, 0, 0.1644], ["As", "18e", 0.3426, 0, 0.25]], "relaxed_in": "r²SCAN", "starting_structure": "a guess, made by putting other elements into a known structure and scaling its cell"}, "values": {"magnetic_order": "antiferromagnetic", "kind_of_order_is_decided_in_this_method": true, "net_moment_μB_per_formula_unit": 0.0, "site_moments_μB": {"Fe": [1.75, -1.75]}, "list_of_orders": [{"order": "the ground state's order (spins opposed in all of the Fe–Fe pairs at 2.68 Å and none at 3.41 Å)", "energy_meV_per_magnetic_atom": -35}, {"order": "parallel spins", "energy_meV_per_magnetic_atom": 0}, {"order": "spins opposed in all of the Fe–Fe pairs at 2.68 Å and 1/3 at 3.41 Å", "energy_meV_per_magnetic_atom": 6.4}, {"order": "spins opposed in none of the Fe–Fe pairs at 2.68 Å and 2/3 at 3.41 Å", "energy_meV_per_magnetic_atom": 26}]}, "ground_state": {"method": "r²SCAN", "program": "dft", "energy_above_hull_meV_per_atom": 110}, "notes_on_the_results": {"notes": ["By their coarse meshes of k-points, the list's energies can be several meV off.", "Spins are opposed in all of the Fe–Fe pairs at 2.64 Å and in none at 3.45 Å. The spins form alternating (001) layers, 2.6 Å apart.", "This is the lowest state found from 16 collinear starts. The list's distances and energies, per Fe, are from rougher runs with fewer k-points, on the structure relaxed from parallel spins. With the two compared states relaxed and with the full k-points, this state lies 46 meV per Fe below parallel spins. The list leaves out further states, from +41 up."]}}